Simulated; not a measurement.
{"formula": "Na3AgPu2S6", "space_group": "C2/m", "property": "refractive index and optical absorption", "method": {"name": "r²SCAN by independent particles, moved to HSE06's gap, without excitons, local fields, phonons or spin–orbit coupling", "program": "dft", "known_error": "We have no test on magnets, and in our tests on 54 other crystals with direct gaps over 1.2 eV, it missed the refractive index measured below the gap by 3% on average."}, "notes": ["Spin–orbit coupling, which is left out, splits a partly filled f shell, and may change the gap and this spectrum markedly.", "The onsets share the error of HSE06's gap. We have no test on such magnets, and in our tests on four magnetic dioxides of actinides HSE06 missed the measured gap by 0.3 eV on average.", "Coordinates of k are in the reciprocal axes of the conventional cell.", "The remaining notes are on the crystal's structure and ground state.", "A partly filled 5f shell has several states in r²SCAN, and a calculation can end in one that is up to 0.1 eV per atom above the lowest, with another gap and another ranking of the magnetic orders.", "r²SCAN puts the filled 5f levels of plutonium too high and the empty ones too low, so the real gap may be much wider than r²SCAN's.", "r²SCAN can choose the wrong magnetic order, or give one to a crystal that really has none."], "caution": "Some of these results are doubtful; see the notes after them.", "structure": {"cell": {"a": 6.836, "b": 11.973, "c": 6.986, "beta": 109.45}, "sites": [["Na", "2a", 0, 0, 0], ["Na", "4g", 0, 0.3404, 0], ["Ag", "2d", 0, 0.5, 0.5], ["Pu", "4h", 0, 0.1668, 0.5], ["S", "4i", 0.227, 0, 0.7308], ["S", "8j", 0.2495, 0.1748, 0.2714]], "relaxed_in": "r²SCAN", "starting_structure": "a calculated one from the Alexandria database"}, "values": {"refractive_index_at_long_wavelengths": 2.69, "electronic_permittivity": 7.26, "refractive_index_at_589_nm": 2.42, "refractive_index_at_589_nm_by_polarisation": {"along b": 2.14, "at 35° from c": 2.39, "at 16° from a": 2.81}, "birefringence_at_long_wavelengths": 0.57, "birefringence_at_589_nm": 0.669, "abbe_number": null, "onset_of_direct_absorption_at_1_per_μm_eV": 1.36, "onset_above_band_gap_eV": 0.24, "onset_of_direct_absorption_at_10_per_μm_eV": 1.45, "direct_absorption_at_589_nm_per_μm": 18, "efficiency_of_an_ideal_solar_cell_0.5_μm_thick_by_direct_absorption_percent": 26.1}, "ground_state": {"method": "r²SCAN", "program": "dft", "energy_above_hull_meV_per_atom": 10, "magnetic_order": "ferromagnetic", "kind_of_order_is_decided_in_this_method": false}, "notes_on_the_results": {"notes": ["Every transition is moved up by 0.84 eV, which makes the least direct gap 1.35 eV, as in HSE06. The band gap in HSE06 is 1.13 eV, and without phonons nothing is absorbed between the two.", "The transition across r²SCAN's least direct gap, at a point near k = (0.44, 0.47, −0.55), is forbidden or nearly so: its Kane energy 2|p|²/m is under 0.01 eV. The first transition at that point whose mean Kane energy is 1 eV or more lies 2.75 eV higher. But absorption is strong just above that gap, so the transition across the least direct gap doesn't describe the edge.", "The polarisations' onsets lie close together: their spread, from where one reaches 1 per μm to where all do, is 0.06 eV.", "Up to 8 eV, the mean ε₂, smoothed by 0.1 eV, has peaks of 6.5 at 1.8 eV, 2.8 at 3.2 eV, 5.1 at 4.2 eV and 5.2 at 6.1 eV.", "Light of 589 nm lies above the direct gap, so the index there is the real part of a complex one, which we haven't tested and which can change fast with the wavelength. The mean index doesn't rise from 656 nm to 486, where it is 2.37 and 2.23, so it has no Abbe number.", "Sunlight (AM1.5G) offers 43.6 mA/cm² above the band gap of 1.13 eV, of which a film 500 nm thick on a mirror, with no reflection at its front, absorbs 34.3 by direct transitions. With only the radiative loss of a perfect absorber with that gap, a film's efficiency would be 26.1%. That is as uncertain as the absorption near the edge.", "The shift exceeds the gap that it corrects, so the strength of the absorption near the edge is uncertain. Where that absorption is strong, the index is uncertain too, even at long wavelengths. In a magnet one shift for all transitions is crude, and those within an ion's own shell, which colour many such crystals, are missing. With Pu, spin–orbit coupling could lower the edge by anything from almost nothing to about 1.2 eV, and no value from this spectrum is corrected for that. If p, d or f levels of Pu form a band edge, spin–orbit coupling mixes them, which can brighten a weak or forbidden transition, though not one that parity forbids. r²SCAN misplaces the f levels of Pu, so the transitions from or to them are unreliable.", "The remaining notes are on the crystal's structure and ground state.", "The ground state's moments on plutonium are the spins alone, without the orbital moments that spin–orbit coupling brings. The real moments on plutonium, and their order, may be quite different, or they may vanish.", "The magnetic order is undecided, since the lowest states are too close to rank with confidence."]}, "run_times": {"this_property": ["HSE06 single point with band energies, 2 runs (12 atoms, 3×3×3 k-mesh, bands at 7 k-points, spin-polarised): 3.8 to 4.6 min each on 16 vCPUs.", "PBEsol+U single point, 3 runs (12 atoms, 12 k-points, spin-polarised): 12 to 44 s each on 4 vCPUs (Intel Xeon), summing to 89 s.", "PBEsol+U search for the lowest filling of the orbitals (12 atoms, 12 k-points, spin-polarised, light settings): 62 s on 4 vCPUs (Intel Xeon).", "r²SCAN single point with independent-particle optics, 2 runs (12 atoms, 160 k-points, spin-polarised): 2.9 min (1 k-point for the optics, 42 empty bands) and 5.7 min (75 empty bands, k·p interpolation between the k-points) on 16 vCPUs.", "Together these used 4.7 vCPU-hours."]}}